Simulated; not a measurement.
{"formula": "C9H11BBrF4FeO2Sb", "space_group": "P-1", "property": "Bader charges", "method": {"name": "r²SCAN+rVV10, with Bader's analysis of the density", "program": "our DFT code", "known_error": "In our tests on over 100 crystals, our DFT code's and VASP's mean charges of an element differed by 0.01 e in the median, and by about 0.3 e at most, in perchlorates, where our DFT code's match a calculation with all the electrons."}, "notes": ["Sites are numbered by element in the order of the structure's list, and are given only where an element's atoms differ by 0.05 e or more.", "A Bader charge is not an oxidation state: in a salt it's usually smaller, and in an alloy it also counts how the atoms share the space.", "Our own script averages the atoms' charges, and gives any maximum of the density on a bond between two like atoms of a non-metal or metalloid to those atoms.", "The values leave out spin–orbit coupling.", "The remaining notes are on the crystal's structure and ground state.", "In a crystal of molecules, the gap in r²SCAN+rVV10 was typically 35 to 45% narrower than by G₀W₀ in our tests."], "values": {"mean_charges_e": {"Fe": 0.73, "Sb": 1.4, "H": 0.11, "B": 2.52, "C": 0.05, "O": -1.19, "Br": -0.49, "F": -0.87}, "charges_of_unlike_sites_e": {"H1": 0.17, "H2": 0.11, "H3": 0.13, "H4": 0.1, "H5": 0.05, "H6": 0.14, "H7": 0.08, "H8": 0.11, "H9": 0.15, "H10": 0.07, "H11": 0.13, "C1": 0.99, "C2": 1.0, "C3": -0.14, "C4": -0.46, "C5": -0.11, "C6": -0.14, "C7": -0.12, "C8": -0.12, "C9": -0.45}, "mean_basin_volumes_Å3": {"Fe": 10.0, "Sb": 19.4, "H": 6.0, "B": 1.0, "C": 10.9, "O": 19.2, "Br": 39.0, "F": 15.6}}, "structure": {"cell": {"a": 8.801, "b": 8.881, "c": 9.153, "alpha": 107.61, "beta": 90.64, "gamma": 94.86}, "sites": [["Fe", "2i", 0.1887, 0.2941, 0.1961], ["Sb", "2i", 0.3098, 0.0797, 0.2624], ["H", "2i", 0.0453, 0.58, 0.2615], ["H", "2i", 0.0737, 0.9188, 0.3464], ["H", "2i", 0.1867, 0.4799, -0.0072], ["H", "2i", 0.1922, 0.0243, 0.5117], ["H", "2i", 0.2477, 0.8442, 0.3802], ["H", "2i", 0.228, 0.5381, 0.4827], ["H", "2i", 0.3884, 0.8263, 0.7124], ["H", "2i", 0.4204, 0.0298, 0.7191], ["H", "2i", 0.4531, 0.378, 0.0484], ["H", "2i", 0.4531, 0.8741, 0.5459], ["H", "2i", 0.48, 0.4184, 0.3513], ["B", "2i", 0.2745, 0.3434, 0.6832], ["C", "2i", 0.0245, 0.2558, 0.2901], ["C", "2i", 0.1255, 0.1695, 0.0142], ["C", "2i", 0.1553, 0.533, 0.2447], ["C", "2i", 0.1904, 0.9509, 0.3926], ["C", "2i", 0.2297, 0.481, 0.104], ["C", "2i", 0.2521, 0.5117, 0.3626], ["C", "2i", 0.3717, 0.4265, 0.1331], ["C", "2i", 0.3849, 0.4472, 0.2929], ["C", "2i", 0.457, 0.9111, 0.6705], ["O", "2i", 0.0828, 0.7629, 0.6454], ["O", "2i", 0.0833, 0.092, 0.8939], ["Br", "2i", 0.3099, 0.8423, 0.0227], ["F", "2i", 0.1262, 0.2693, 0.6543], ["F", "2i", 0.2692, 0.508, 0.7325], ["F", "2i", 0.354, 0.3001, 0.5438], ["F", "2i", 0.3512, 0.2938, 0.7915]], "relaxed_in": "r²SCAN+rVV10", "starting_structure": "a measured one from the Crystallography Open Database"}, "ground_state": {"method": "r²SCAN+rVV10", "program": "our DFT code", "energy_above_hull_meV_per_atom": 154, "magnetic_order": "none"}, "run_times": {"this_property": ["Our DFT code, r²SCAN+rVV10 single point with Bader charges (60 atoms, 72 k-points): 82 s on 16 vCPUs (Intel Xeon)."]}}